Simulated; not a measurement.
{"formula": "RhPb", "space_group": "P6/mmm", "property": "surface energy and work function", "of": {"face": "(1 0 -1 1)", "terminations": ["Pb, with RhPb at 0.55 Å beneath it as cut", "2 Rh, with Pb at 1.10 Å beneath it as cut"]}, "method": {"name": "r²SCAN on a slab", "program": "dft", "known_error": "In our r²SCAN tests, work functions were 0.2 eV too low on average and up to 0.7 (37 faces of 16 crystals), and five elements' mean surface energies within 21% of measurement; compounds' are untested."}, "notes": ["The surface stress is rough: in our test on one face of a metal, it went from 0.8 to 1.9 N/m with the mesh and the thickness.", "The cut breaks 21.1 Rh–Pb (2.77 to 2.85 Å), 5.3 Rh–Rh (2.85 Å) and 2.6 Pb–Pb (3.29 Å) bonds per nm², for the two new faces together.", "The slab's two sides differ, so its energy and stress are their means, and any pair of numbers is in the order of the terminations.", "The slab is bare and stoichiometric. A learned potential (PET-OMat) chose its cut and starting positions, from which r²SCAN relaxed it, with its middle held. A reconstruction may have been missed, and no other thickness was tried.", "The values leave out spin–orbit coupling.", "The remaining notes are on the crystal's structure and ground state.", "A real form can lie above another if it is made at high pressure or temperature. DFT can also misrank two forms, as r²SCAN puts rutile above anatase, and hcp Co above bcc."], "caution": "The crystal's structure or ground state is in some doubt; see the notes after the results.", "structure": {"cell": {"a": 5.705, "c": 4.458}, "sites": [["Rh", "3f", 0.5, 0, 0], ["Pb", "1a", 0, 0, 0], ["Pb", "2d", "1/3", "2/3", 0.5]], "relaxed_in": "r²SCAN", "starting_structure": "a measured one from the Crystallography Open Database", "slab": {"atoms": 30, "thickness_A": 16.5, "surface_cell": {"a": 5.71, "b": 7.24, "gamma": 66.8}}}, "values": {"mean_surface_energy_J_per_m2": 1.11, "work_function_eV": [4.11, 4.49], "mean_tensile_surface_stress_averaged_over_directions_N_per_m": 0.9, "outer_atoms_move_out_from_slab_middle_A": [{"Pb": 0.15}, {"Rh": -0.32}]}, "ground_state": {"method": "r²SCAN", "program": "dft", "energy_above_hull_meV_per_atom": 9, "magnetic_order": "none"}, "notes_on_the_results": {"notes": ["Another cut of this face gives 1.1 J/m².", "The remaining notes are on the crystal's structure and ground state.", "The crystal lies 9 meV per atom above another structure of this formula, one from our own calculations in space group P-62m."]}, "run_times": {"this_property": ["The learned potential PET-OMat, first guess at the structure, which DFT may not use (6 atoms): 8 s on 4 vCPUs (AMD EPYC).", "The learned potential PET-OMat, screening and relaxations of candidate slabs, 3 runs (at most 112 atoms): from 47 s (1 face) to 3.3 min (12 faces) on 16 vCPUs (AMD EPYC), summing to 5.2 min.", "r²SCAN relaxation in a fixed cell, 6 runs (cell with vacuum): from 13 s (18 atoms, 49 k-points, 4 steps) to 88 s (60 atoms, 21 k-points, 6 steps) on 16 vCPUs (AMD EPYC), summing to 4.5 min.", "r²SCAN single point, 4 runs: from 14 s (6 atoms, 1,500 k-points) to 51 s (6 atoms, 1,820 k-points) on 4 vCPUs (AMD EPYC), summing to 2.3 min.", "r²SCAN single point, 8 runs: from 20 s (12 atoms, 900 k-points) to 3.7 min (30 atoms, 100 k-points, cell with vacuum) on 16 vCPUs, summing to 8.8 min.", "Together these used 5.1 vCPU-hours.", "These runs were for 6 cuts of its faces together."]}}